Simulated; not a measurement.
{"property": "cleavage", "host": "TiSi", "host_structure": "FeB-type", "plane": "(0 0 1)", "series": ["The cleavage of FeB-type TiSi", "The cleavage of FeB-type crystals on (0 0 1)"], "definition": "The work of separation is the energy to part the crystal at a cut, per unit area, and so is the sum of the two new faces' energies. The rigid one moves the two sides apart with no atom relaxed, and the traction is its slope with the opening. The cut is the one with the lowest relaxed work that was found in the plane's own cell, and the lowest work also counts any wider cell that was searched. Griffith's toughness is the stress intensity at which a sharp mode-I crack on this plane releases the lowest work, by anisotropic elasticity in plane strain. It is given as a range over the directions of the crack's front. It leaves out lattice trapping and plastic flow, so a ductile metal's real toughness is far higher. The z axis is the plane's normal, so a slab's upper face is (0 0 1).", "method": "r²SCAN in VASP 6.6.1 (a patched build), on 32 atoms that are 20.0 Å thick, in a cell of 3.63 × 6.51 Å, with about 12.5 Å of vacuum once they're apart. The learned potential PET-MAD ranked 13 cuts of the plane's own cell, and searched the lowest for other forms, in 86 relaxations from shakes and bursts of heat. It searched 3 doubled cells likewise, for reconstructions and stepped cuts, in 387 more. r²SCAN then relaxed the starts that are listed, and every value and structure here is DFT's. No atom was added or removed, and a reconstruction of a longer period would be missed. Proposed forms in which a layer peels off were left out, since in a metastable crystal they begin another phase. So were clean faces on which the search's heat or hard shakes had put an atom on another element's site, or sunk one metal below another, which takes diffusion. The slab's middle, with 8 of its atoms, was held as in the crystal. The rest was relaxed on 20 k-points, and the energy is on 54 k-points, with Methfessel–Paxton smearing of 0.2 eV and, where its faces differ, a dipole correction. A relaxation had that only if the slab has a gap and its two vacuum levels differ by over 1 eV. The closed cell has the same points in the plane, and its cut was opened by lengthening its third vector, with fewer points along that as it opens, which can move the curve's tail by up to 3% of the work. All values are from plane waves to 600 eV and the PAW datasets Ti_sv_GW and Si. Stresses were corrected for the basis's Pulay stress. Moments, parallel on each face, were tried on any d elements among the atoms that lose bonds. A magnetic state is given if it's over 4 meV lower, so where moments are just setting in, a traction can be too high by a few per cent of the peak. PBEsol, RPBE and r²SCAN+rVV10 repeated the key energies, and the traction at r²SCAN's peak, as single points on its structures, strained to their own lattices, but for r²SCAN+rVV10, which is on r²SCAN's. The other functionals had the starting moments of r²SCAN's magnetic states, and tried no others. Bader's charges are from critic2. Neighbours are listed out to 3.02 Å, or to 1.22 times the nearest one's distance if that is more, and gaps are those on the k-mesh. There is no spin–orbit coupling, zero-point motion or temperature.", "known_errors": "The main method missed its check against published measurements, most of them taken from abstracts or at second hand: Griffith's toughness was off by 64% (1.3 MPa√m) at the median of 12 measured planes of metallic crystals, and too low in 9, as plastic flow adds to the real one, and the order was right in 60% of the pairs whose measurements differ by over 30%. The plane of lowest toughness was one that is seen to cleave most readily in 36 of 47 crystals. In a sample of planes, a finer k-mesh or a thicker slab moved the work by under 1%, but by 3% where a face reconstructs deeply. Single points in a second code, our DFT code, on the same structures gave most works within 2%, and all within about 4%. With dispersion a slab still attracts its images: twice the vacuum raised such functionals' works by up to 0.013 J/m², which is 3% of a layered crystal's. A harder search of the wider cells was then added wherever a wider form competes, except in metallic elements, but such a plane may have a still lower one. The traction is that of the cut of the lowest rigid work, and on the learned potential another cut's peak is over 10% lower in 4% of planes.", "rigid_work_of_separation_J_per_m2": {"r2SCAN": 4.4, "PBEsol": 4.72, "RPBE": 3.84, "r2SCAN+rVV10": 4.87}, "relaxed_work_of_separation_J_per_m2": {"r2SCAN": 4.02, "PBEsol": 4.34, "RPBE": 3.47, "r2SCAN+rVV10": 4.48}, "agreement_on_the_lowest_work": "The methods span 1.01 J/m², or 25% of their mean size.", "peak_traction_GPa": {"r2SCAN": 33.1, "PBEsol": 33.7, "RPBE": 29.4, "r2SCAN+rVV10": 34.0}, "agreement_on_the_traction": "The methods span 4.6 GPa, or 14% of their mean size.", "opening_at_the_peak_r2SCAN_ang": 0.54, "Griffith_toughness_r2SCAN_MPa_sqrt_m": [1.05, 1.07], "stiffness_along_the_normal_r2SCAN_GPa": 324, "cut": {"bonds_broken_in_the_cell": "2 Si–Si of 2.39 Å, 2 Ti–Si of 2.56 Å, 2 Ti–Si of 2.72 Å, 2 Ti–Si of 2.76 Å", "outermost_atoms": "1 Ti on both faces", "gap_between_its_atomic_planes_ang": 1.28, "bonds_broken_per_nm2": 33.8, "rigid_work_per_broken_bond_r2SCAN_eV": 0.81}, "perfect_crystal_r2SCAN": {"space_group": "Pnma (62)", "conventional_cell_to_which_the_indices_refer": {"a_ang": 6.508, "b_ang": 3.632, "c_ang": 4.989}, "atoms": [{"element": "Ti", "neighbours_ang": "1 Si at 2.562, 4 Si at 2.574, 1 Si at 2.715, 1 Si at 2.755", "bader_charge_e": 1.22}, {"element": "Si", "neighbours_ang": "2 Si at 2.389, 1 Ti at 2.562, 4 Ti at 2.574, 1 Ti at 2.715, 1 Ti at 2.755", "bader_charge_e": -1.22}]}, "rigid_opening_r2SCAN": {"columns": ["opening_ang", "energy_J_per_m2", "traction_GPa"], "rows": ["0 | 0.0 | -0.07", "0.15 | 0.145 | 17.9", "0.3 | 0.498 | 28.0", "0.45 | 0.958 | 32.4", "0.54 | 1.255 | 33.1", "0.6 | 1.453 | 32.9", "0.8 | 2.083 | 29.4", "1.05 | 2.73 | 22.2", "1.4 | 3.351 | 13.7", "1.9 | 3.863 | 7.07", "2.6 | 4.193 | 2.96", "3.6 | 4.357 | 0.71", "apart | 4.402 | –"]}, "starts_on_the_coarser_mesh_r2SCAN": [{"start": "the rigid cut", "work_J_per_m2": 4.02, "ended": "as the one given"}, {"start": "the rigid cut", "cut": {"bonds_broken_in_the_cell": "2 Ti–Si of 2.56 Å, 4 Ti–Si of 2.57 Å, 2 Ti–Si of 2.72 Å", "outermost_atoms": "1 Si on both faces", "gap_between_its_atomic_planes_ang": 1.05}, "work_J_per_m2": 5.18}, {"start": "a shake of the best", "work_J_per_m2": 4.02}], "relaxed_slab_r2SCAN": {"work_function_eV": 3.95, "outermost_atoms_of_either_face": [{"element": "Si", "depth_ang": 0.0, "moved_outwards_ang": 0.02, "moved_sideways_ang": 0.1, "neighbours_ang": "2 Ti at 2.479, 2 Ti at 2.540, 1 Ti at 2.646", "bader_charge_e": -1.33}, {"element": "Ti", "depth_ang": 0.1, "moved_outwards_ang": -0.17, "moved_sideways_ang": 0.24, "neighbours_ang": "2 Si at 2.479, 2 Si at 2.571, 1 Si at 2.636", "bader_charge_e": 1.18}, {"element": "Si", "depth_ang": 0.92, "moved_outwards_ang": 0.15, "moved_sideways_ang": 0.04, "neighbours_ang": "2 Si at 2.462, 2 Ti at 2.571, 2 Ti at 2.629, 1 Ti at 2.805, 1 Ti at 2.823", "bader_charge_e": -0.98}, {"element": "Ti", "depth_ang": 1.19, "moved_outwards_ang": -0.04, "moved_sideways_ang": 0.02, "neighbours_ang": "3 Si at 2.540, 2 Si at 2.629, 1 Si at 2.742", "bader_charge_e": 1.23}, {"element": "Ti", "depth_ang": 2.46, "moved_outwards_ang": -0.03, "moved_sideways_ang": 0.01, "neighbours_ang": "4 Si at 2.573, 1 Si at 2.646, 1 Si at 2.706, 1 Si at 2.805, 2 Ti at 3.065", "bader_charge_e": 1.22}], "structure": {"cell_ang": [[3.632, 0.0, 0.0], [0.0, 6.508, 0.0], [0.0, 0.0, 31.2]], "atoms_ang": ["Ti -0.908 1.382 6.415", "Si -2.724 3.067 6.313", "Si -2.724 6.265 7.236", "Ti -0.908 4.383 7.504", "Ti -2.724 2.102 8.777", "Si -0.908 0.286 8.812", "Si -0.908 3.545 9.901", "Ti -2.724 5.363 9.911", "Ti -0.908 1.160 11.246", "Si -2.724 2.983 11.335", "Si -2.724 6.223 12.356", "Ti -0.908 4.410 12.456", "Ti -2.724 2.109 13.733", "Si -0.908 0.286 13.814", "Si -0.908 3.540 14.866", "Ti -2.724 5.363 14.947", "Ti -0.908 1.145 16.228", "Si -2.724 2.968 16.309", "Si -2.724 6.222 17.360", "Ti -0.908 4.399 17.441", "Ti -2.724 2.098 18.719", "Si -0.908 0.284 18.818", "Si -0.908 3.525 19.839", "Ti -2.724 5.348 19.928", "Ti -0.908 1.145 21.264", "Si -2.724 2.962 21.274", "Si -2.724 6.222 22.363", "Ti -0.908 4.406 22.398", "Ti -2.724 2.124 23.671", "Si -0.908 0.243 23.939", "Si -0.908 3.441 24.861", "Ti -2.724 5.125 24.759"]}}, "run_times": ["r²SCAN relaxation of the crystal, in VASP (8 atoms): 1,008 s on 32 vCPUs (AMD EPYC).", "a search of cuts and their faces on the learned potential PET-MAD (32 atoms): 243 s on 16 vCPUs (Intel Xeon).", "r²SCAN relaxation of a slab, in VASP, 2 runs (32 atoms): 1,028 to 1,047 s each on 32 vCPUs (AMD EPYC).", "r²SCAN trial of moments, in VASP (32 atoms): 1,006 s on 32 vCPUs (AMD EPYC).", "r²SCAN relaxation of a slab, from a shake, in VASP (32 atoms): 1,403 s on 32 vCPUs (AMD EPYC).", "r²SCAN single point of a slab, in VASP, 4 runs (32 atoms): 474 to 3,052 s each on 32 vCPUs (AMD EPYC, Intel Xeon).", "r²SCAN single point of the closed cell, in VASP (32 atoms): 813 s on 32 vCPUs (AMD EPYC).", "r²SCAN single point of a partly opened cut, in VASP, 11 runs (32 atoms): 454 to 1,354 s each on 32 vCPUs (AMD EPYC, Intel Xeon).", "PBEsol relaxation of the crystal, in VASP (8 atoms): 126 s on 32 vCPUs (AMD EPYC).", "PBEsol single point of the closed cell, in VASP (32 atoms): 882 s on 32 vCPUs (Intel Xeon).", "PBEsol single point of a slab, in VASP, 2 runs (32 atoms): 528 to 585 s each on 32 vCPUs (AMD EPYC).", "PBEsol single point of a partly opened cut, in VASP (32 atoms): 393 s on 32 vCPUs (AMD EPYC).", "RPBE relaxation of the crystal, in VASP (8 atoms): 177 s on 32 vCPUs (AMD EPYC).", "RPBE single point of the closed cell, in VASP (32 atoms): 568 s on 32 vCPUs (AMD EPYC).", "RPBE single point of a slab, in VASP, 2 runs (32 atoms): 514 to 711 s each on 32 vCPUs (AMD EPYC).", "RPBE single point of a partly opened cut, in VASP (32 atoms): 414 s on 32 vCPUs (Intel Xeon).", "r²SCAN+rVV10 single point of the closed cell, in VASP (32 atoms): 729 s on 32 vCPUs (AMD EPYC).", "r²SCAN+rVV10 single point of a slab, in VASP, 2 runs (32 atoms): 863 to 1,146 s each on 32 vCPUs (AMD EPYC, Intel Xeon).", "r²SCAN+rVV10 single point of a partly opened cut, in VASP (32 atoms): 866 s on 32 vCPUs (AMD EPYC).", "a search of faces in a wider cell on the learned potential PET-MAD, 3 runs (64 atoms): 590 to 772 s each on 16 vCPUs (AMD EPYC).", "r²SCAN phonons and stiffness of the unstrained crystal, in VASP (32 atoms): 6,782 s on 32 vCPUs (AMD EPYC)."]}